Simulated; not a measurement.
{"formula": "MgAuGa", "space_group": "P-62m", "property": "Raman spectrum", "method": {"name": "harmonic modes at Γ, from force constants by perturbation theory in r²SCAN", "program": "The DFT code, with our own scripts for the modes and their symmetries", "known_error": "In our tests on 8 metals, half of 23 measured Raman lines were met within 2.1%, but three were 13 to 15% off."}, "notes": ["The lines' areas aren't calculated.", "The k-points can move a metal's low modes far: in our tests a denser mesh raised one by half in one metal, and made a large imaginary one real in another.", "The values leave out spin–orbit coupling."], "caution": "Some of these results are doubtful; see the notes after them.", "structure": {"cell": {"a": 7.362, "c": 3.391}, "sites": [["Mg", "3f", 0.3824, 0, 0], ["Au", "1a", 0, 0, 0], ["Au", "2d", "1/3", "2/3", 0.5], ["Ga", "3g", 0.7177, 0, 0.5]], "relaxed_in": "r²SCAN", "starting_structure": "a measured one from the Crystallography Open Database"}, "values": {"lines_allowed_by_symmetry": 10, "strongest_line_cm-1": null, "strongest_line_percent_of_area": null, "strongest_line_efficiency_1e-9_per_cm_per_sr": null, "total_efficiency_1e-9_per_cm_per_sr": null, "lines": [{"frequency_cm-1": 78, "symmetry": "E′", "kinetic_energy_and_motion": "Au 90%"}, {"frequency_cm-1": 80, "symmetry": "E′", "kinetic_energy_and_motion": "Au 92%"}, {"frequency_cm-1": 104, "symmetry": "E″", "kinetic_energy_and_motion": "Ga 100%"}, {"frequency_cm-1": 141, "symmetry": "A1′", "kinetic_energy_and_motion": "Ga 76%, Mg 24%"}, {"frequency_cm-1": 147, "symmetry": "E′", "kinetic_energy_and_motion": "Ga 65%, Au 30%"}, {"frequency_cm-1": 167, "symmetry": "E′", "kinetic_energy_and_motion": "Ga 86%"}, {"frequency_cm-1": 175, "symmetry": "E″", "kinetic_energy_and_motion": "Mg 100%"}, {"frequency_cm-1": 206, "symmetry": "E′", "kinetic_energy_and_motion": "Mg 91%"}, {"frequency_cm-1": 232, "symmetry": "E′", "kinetic_energy_and_motion": "Mg 89%"}, {"frequency_cm-1": 244, "symmetry": "A1′", "kinetic_energy_and_motion": "Mg 76%, Ga 24%"}], "optical_modes_by_where_symmetry_allows_them": {"Raman": "2A1′ + 2E″", "infrared": "3A2″", "Raman and infrared": "6E′", "neither Raman nor infrared": "A1″ + 2A2′"}}, "ground_state": {"method": "r²SCAN", "program": "dft", "energy_above_hull_meV_per_atom": 0, "magnetic_order": "none"}, "notes_on_the_results": {"notes": ["In r²SCAN the crystal has no gap, so any laser would be in resonance.", "In its harmonic spectrum, by frozen waves, a mode at Γ or on the zone's boundary is too soft, beside the calculation's noise, to be sure of its frequency or that it's real."]}, "run_times": {"this_property": ["r²SCAN DFPT Γ-point phonons with their ground state (9 atoms, 735 k-points): 18 min on 16 vCPUs (AMD EPYC)."]}}